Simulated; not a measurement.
{"formula": "Ca4Pd3Zn", "space_group": "Pmm2", "property": "electric field gradients and quadrupole couplings", "method": {"name": "r²SCAN", "program": "our DFT code", "known_error": "In our tests on 74 crystals, 83 quadrupole couplings of various elements lay typically 10% from the measured ones, and within 25% four times in five, though small ones can be far off."}, "notes": ["The gradients are for atoms at rest. Vzz is the tensor's principal value of largest size. A coupling is the size of eQVzz/h, for the isotope's tabulated quadrupole moment Q (Stone, IAEA, INDC(NDS)-0833, 2021). A site's number counts its element's sites in the structure's order."], "caution": "Some of these results are doubtful; see the notes after them.", "structure": {"cell": {"a": 4.05, "b": 4.363, "c": 10.901}, "sites": [["Ca", "1a", 0, 0, 0], ["Ca", "1b", 0, 0.5, 0.2976], ["Ca", "1c", 0.5, 0, 0.5098], ["Ca", "1d", 0.5, 0.5, 0.7771], ["Pd", "1a", 0, 0, 0.7236], ["Pd", "1b", 0, 0.5, 0.5683], ["Pd", "1c", 0.5, 0, 0.2066], ["Zn", "1d", 0.5, 0.5, 0.0857]], "relaxed_in": "r²SCAN", "starting_structure": "a guess, made by putting other elements into a known structure and scaling its cell"}, "values": {"sites": {"Ca1": {"Vzz_1e21_V_per_m2": -1.37, "asymmetry": 0.72, "isotope": "43Ca", "quadrupole_coupling_size_MHz": 1.35, "highest_NQR_line_MHz": 0.274}, "Ca2": {"Vzz_1e21_V_per_m2": 0.83, "asymmetry": 0.1, "isotope": "43Ca", "quadrupole_coupling_size_MHz": 0.816, "highest_NQR_line_MHz": 0.175}, "Ca3": {"Vzz_1e21_V_per_m2": -1.35, "asymmetry": 0.87, "isotope": "43Ca", "quadrupole_coupling_size_MHz": 1.33, "highest_NQR_line_MHz": 0.262}, "Ca4": {"Vzz_1e21_V_per_m2": 1.56, "asymmetry": 0.78, "isotope": "43Ca", "quadrupole_coupling_size_MHz": 1.54, "highest_NQR_line_MHz": 0.309}, "Pd1": {"Vzz_1e21_V_per_m2": 5.04, "asymmetry": 0.42, "isotope": "105Pd", "quadrupole_coupling_size_MHz": 80.4, "highest_NQR_line_MHz": 23.4}, "Pd2": {"Vzz_1e21_V_per_m2": 5.24, "asymmetry": 0.84, "isotope": "105Pd", "quadrupole_coupling_size_MHz": 83.7, "highest_NQR_line_MHz": 22.7}, "Pd3": {"Vzz_1e21_V_per_m2": -4.4, "asymmetry": 0.58, "isotope": "105Pd", "quadrupole_coupling_size_MHz": 70.3, "highest_NQR_line_MHz": 19.9}, "Zn": {"Vzz_1e21_V_per_m2": 4.87, "asymmetry": 0.75, "Vzz_axis": "along a", "isotope": "67Zn", "quadrupole_coupling_size_MHz": 14.4, "highest_NQR_line_MHz": 3.96}}}, "ground_state": {"method": "r²SCAN", "program": "our DFT code", "energy_above_hull_meV_per_atom": 42, "magnetic_order": "none"}, "notes_on_the_results": {"notes": ["The gradient at Pd1, Pd2 and Pd3 is what is left of large parts that cancel. In our repeats of gradients over 0.3 × 10²¹ V/m² that passed our other checks, our DFT code's and VASP's sizes differed by over a quarter at 3 of 36 sites of Pd and 12 of 55 of Pt.", "At Ca1, Ca2, Ca3, Ca4, Pd1, Pd2 and Pd3, a coarser mesh of k-points may change the gradient by up to a quarter, or by 0.04 × 10²¹ V/m² where it is small.", "Where the asymmetry is near 1, Vzz's sign and axis say little."]}, "run_times": {"this_property": ["Our DFT code, r²SCAN single point with electric field gradients, 2 runs (8 atoms): 30 s (968 k-points) and 83 s (2,100 k-points) on 16 vCPUs (Intel Xeon)."]}}